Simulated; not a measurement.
{"formula": "CuScHfSe4", "space_group": "Imma", "property": "point defect", "of": {"defect": "Al on Hf's site"}, "method": {"name": "HSE06 supercell at one k-point, with the atoms held where r²SCAN left them after a search in PBEsol, and corrected for its size", "program": "VASP 6.6.1, with our DFT code for the band gap and the permittivities, and pydefect 0.10.1 for the correction", "known_error": "Only two deep acceptors' levels were checked, which were 0.06 and 0.13 eV deeper than measured; those tests had no host whose gap r²SCAN closes."}, "notes": ["Charges from +1 to −1 were calculated, in a supercell of 56 atoms whose images lie 10.9 Å apart. There, at one mean-value k-point, away from Γ, VASP relaxed eight defect structures with PBEsol, and then, with r²SCAN, the best at each charge that the defect held. A relaxation stops, often at its first step in the second functional, once it is predicted to gain under 4 meV more in the first or 8 meV in the second, and that gain is counted. One that runs out of steps may have up to 50 meV left. The size correction (after Kumagai and Oba) uses a static permittivity of 19 to 32 by axis, from our DFT code's perturbation theory with r²SCAN. That functional gives this crystal next to no gap, so the permittivity is a rough one, from a coarse k-mesh that avoids the points of high symmetry.", "A shallow level's depth isn't the hybrid's own, since the model takes its mass and permittivity from the study in r²SCAN.", "The values leave out spin–orbit coupling.", "The remaining notes are on the crystal's structure and ground state.", "r²SCAN puts Cu's and Ag's filled d levels too high, so such a compound's gap is typically 0.6 to 1.1 eV too narrow, and can close."], "caution": "Some of these results are doubtful; see the notes after them.", "structure": {"cell": {"a": 7.692, "b": 7.707, "c": 10.906}, "sites": [["Cu", "4e", 0, 0.25, 0.6198], ["Sc", "4a", 0, 0, 0], ["Hf", "4c", 0.25, 0.25, 0.25], ["Se", "8h", 0, 0.0066, 0.2494], ["Se", "8i", 0.2443, 0.25, 0.0062]], "relaxed_in": "r²SCAN", "starting_structure": "a calculated one from the Alexandria database"}, "values": {"host_band_gap_eV": 0.59, "stable_charges": [0, -1], "transition_levels": [{"charges": "0/-1", "above_valence_band_eV": 0.0, "below_conduction_band_eV": 0.59, "kind": "shallow acceptor"}]}, "ground_state": {"method": "r²SCAN", "program": "our DFT code", "energy_above_hull_meV_per_atom": 0, "magnetic_order": "none"}, "notes_on_the_results": {"notes": ["VASP then ran HSE06 on two of the defect's structures and on the perfect cell, with the atoms held. Those are the states that were stable in r²SCAN or might become so, and the hybrid hasn't tested any other charge. The valence-band top is the perfect cell's highest level, moved by r²SCAN's step from its k-point to the true top, and the gap of 0.6 eV is HSE06's by our DFT code.", "As the Fermi level rises through the gap, the defect's charge goes from 0 to −1. (0/−1) is shallow: no deeper state of its hole was found, and a hydrogen-like model with a calculated band mass of 0.36 free-electron masses binds it by under 0.01 eV. No positive state was found to be stable in the gap.", "Counting from the valence-band top, the study from r²SCAN's energies, in the same gap, has (0/−1) shallow, under 0.01 eV from the valence-band top by a hydrogen-like model.", "At a charge of −1, it has 6 Se at 2.56 to 2.63 Å, where Hf had 6 Se at 2.66 to 2.69 Å.", "In HSE06 some of the charge is in a band at a charge of 0, so that state is left out.", "These further numbers aren't settled. A state at a charge of 0 isn't counted, since some of the charge is in a band. If it is counted, then by HSE06's own states, at 0 and −1, (0/−1) lies 0.02 eV inside the valence band. The energy of so spread a hole depends on the cell. At its one k-point, the perfect crystal's highest filled level lies 0.22 eV below the valence-band top, and the hole gains up to 0.10 eV by exchange with itself.", "With so narrow a gap in r²SCAN the bands are far from parabolic, so the band mass is rough, and so is a shallow level's depth. Only the nearest neighbours are listed, so longer bonds may be left out.", "In r²SCAN the crystal's bands meet or nearly do, so its step to the valence-band top is rough."]}, "run_times": {"this_property": ["Our DFT code, r²SCAN single point (14 atoms, 3×3×3 k-mesh): 18 s on 4 vCPUs (Intel Xeon).", "Our DFT code, HSE06 single point, 2 runs (14 atoms, 48 k-points): 1.9 to 3.6 min each on 16 vCPUs (Intel Xeon).", "Our DFT code, HSE06 single point with band energies (14 atoms, 48 k-points, bands at 4 k-points): 4.6 min on 16 vCPUs (Intel Xeon).", "Our DFT code, r²SCAN single point with band energies (14 atoms, 4×4×4 k-mesh, bands at 4 k-points): 27 s on 4 vCPUs (Intel Xeon).", "Our DFT code, r²SCAN DFPT permittivity and Born charges with their ground state (14 atoms, 3×3×3 k-mesh): 7.3 min on 16 vCPUs (Intel Xeon).", "Our DFT code, r²SCAN DFPT Γ-point phonons with their ground state (14 atoms, 3×3×3 k-mesh): 34 min on 16 vCPUs (Intel Xeon).", "pydefect, finite-size charge corrections, 8 runs: 2 to 3 s each on 4 vCPUs, summing to 20 s.", "Its runs, timed or not, include those on the perfect crystal, and the semilocal search for the defect's structures."]}}